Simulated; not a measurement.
{"formula": "LaAuIn", "space_group": "P-62m", "property": "vacancy", "of": {"defect": "La vacancy", "charge": 0}, "method": {"name": "r²SCAN supercell, relaxed in a fixed cell", "program": "dft", "known_error": "In 25 pure metals the vacancy's energy was 0.3 eV from the measured one on average and up to 1.1 eV off; no alloy or metallic compound was checked, and of magnetic compounds only two oxides, whose O vacancies were 0.3 and 0.9 eV too high."}, "notes": ["It is in a supercell of 54 atoms that repeats every 11.6 Å.", "Its cell was run without spin, so no moment was looked for.", "In the compound the chemical potential of La is at most its element's, and wherever it is lower, the vacancy costs less by as much.", "The values leave out spin–orbit coupling."], "caution": "The crystal's structure or ground state is in some doubt; see the notes after the results.", "values": {"formation_energy_with_its_atom_put_in_its_element_eV": 3.07, "the_same_with_no_atom_moved_eV": 3.27, "element_as": "double hcp La (space group P6_3/mmc)", "change_of_net_moment_muB": null}, "structure": {"cell": {"a": 7.835, "c": 4.305}, "sites": [["La", "3f", 0.4143, 0, 0], ["Au", "1a", 0, 0, 0], ["Au", "2d", "1/3", "2/3", 0.5], ["In", "3g", 0.7546, 0, 0.5]], "relaxed_in": "r²SCAN", "starting_structure": "a measured one from the Crystallography Open Database"}, "ground_state": {"method": "r²SCAN", "program": "dft", "energy_above_hull_meV_per_atom": 0, "magnetic_order": "none"}, "notes_on_the_results": {"notes": ["Relaxing moves the nearest atoms: 5 Au by 0.05 Å outwards; 6 In by 0.10 Å inwards on average.", "A learned potential (PET-OMat) gave DFT its first guess, and found no other low minimum by pushing the atoms around this vacancy.", "The remaining notes are on the crystal's structure and ground state.", "Learned potentials relaxed some other structures of this formula and put them higher, and DFT didn't calculate them, so one may still be lower."]}, "run_times": {"this_property": ["The learned potential PET-OMat, relaxations of a supercell with a vacancy (53 atoms, 1 defect position): 29 s on 16 vCPUs (AMD EPYC).", "r²SCAN relaxation in a fixed cell, 2 runs (3×3×3 k-mesh): 85 s (54 atoms, 4 steps) and 99 s (53 atoms, 5 steps) on 16 vCPUs (AMD EPYC).", "r²SCAN single point, 2 runs (9 atoms): 23 s (162 k-points) and 59 s (750 k-points) on 4 vCPUs (AMD EPYC).", "r²SCAN single point, 2 runs (53 atoms): 59 s (3×3×3 k-mesh) and 3.3 min (5×5×5 k-mesh) on 16 vCPUs (AMD EPYC).", "Together these used 2.2 vCPU-hours.", "Its runs, timed or not, include those on the perfect crystal, but not any shared ones behind its element's energy."]}}